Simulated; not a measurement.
{"formula": "Ca2V2O7", "space_group": "P-1", "property": "surface energy and band edges", "of": {"face": "(0 0 1)", "termination": "O, with O at 0.39 Å and CaO at 0.58 Å beneath it as cut"}, "method": {"name": "r²SCAN on a slab, with HSE06 for the band edges that are marked so", "program": "dft", "known_error": "In our tests on ten faces, ionisation energies were on average 0.4 eV off in HSE06 and 0.8 in r²SCAN, and up to 1.1 and 1.7 too low (MgO), and seven faces' affinities 0.3 and 0.4 eV off on average, and up to 0.9 and 1.2; the surface energy is untested."}, "notes": ["The band edges are the crystal's own, and leave out the face's states in the gap.", "The cut breaks 13.1 Ca–O (2.40 to 2.43 Å) bonds per nm², for the two new faces together.", "The slab is bare and stoichiometric. A learned potential (PET-OMat) chose its cut and starting positions, from which r²SCAN relaxed it, with its middle held. A reconstruction may have been missed.", "The remaining notes are on the crystal's structure and ground state.", "In our tests on thirteen oxides of pentavalent V, the gap in r²SCAN was from 13% narrower than the measured one to 30% wider, and more often wider."], "values": {"surface_energy_J_per_m2": 0.56, "ionisation_energy_eV": 7.12, "electron_affinity_eV": 3.89, "ionisation_energy_hse06_eV": 7.87, "electron_affinity_hse06_eV": 3.31, "gap_at_face_eV": 3.0, "filled_surface_states_above_valence_top_eV": 0.22, "tensile_surface_stress_averaged_over_directions_N_per_m": 0.4, "outer_atoms_move_out_from_slab_middle_A": {"O": 0.07}}, "structure": {"cell": {"a": 6.661, "b": 6.942, "c": 7.023, "alpha": 85.83, "beta": 63.81, "gamma": 82.68}, "sites": [["Ca", "2i", 0.236, 0.448, 0.2374], ["Ca", "2i", 0.244, 0.841, 0.8293], ["V", "2i", 0.2246, 0.9492, 0.3447], ["V", "2i", 0.3021, 0.3335, 0.7337], ["O", "2i", 0.0384, 0.9045, 0.63], ["O", "2i", 0.1402, 0.1809, 0.9214], ["O", "2i", 0.1555, 0.4465, 0.6036], ["O", "2i", 0.2547, 0.7861, 0.1711], ["O", "2i", 0.3643, 0.5061, 0.8603], ["O", "2i", 0.3886, 0.1294, 0.2379], ["O", "2i", 0.4524, 0.8, 0.4364]], "relaxed_in": "r²SCAN", "starting_structure": "a calculated one from the Materials Project", "slab": {"atoms": 66, "thickness_A": 18.9, "surface_cell": {"a": 6.66, "b": 6.94, "gamma": 82.7}}}, "ground_state": {"method": "r²SCAN", "program": "dft", "energy_above_hull_meV_per_atom": 0, "magnetic_order": "none"}, "notes_on_the_results": {"notes": ["Another cut of this face gives 0.63 J/m²."]}, "run_times": {"this_property": ["The learned potential PET-OMat, first guess at the structure, which DFT may not use (22 atoms): 11 s on 4 vCPUs (Intel Xeon).", "The learned potential PET-OMat, screening and relaxations of candidate slabs, 3 runs (at most 128 atoms): from 1.7 min (1 face) to 9.0 min (15 faces) on 16 vCPUs (Intel Xeon), summing to 13 min.", "r²SCAN relaxation in a fixed cell, 8 runs (cell with vacuum): from 72 s (44 atoms, 9 k-points, 6 steps) to 9.5 min (110 atoms, 6 k-points, 8 steps) on 16 vCPUs, summing to 32 min.", "r²SCAN single point, 11 runs: from 8 s (22 atoms, 54 k-points) to 98 s (110 atoms, 9 k-points, cell with vacuum) on 16 vCPUs, summing to 7.3 min.", "r²SCAN single point, 4 runs: from 22 s (22 atoms, 45 k-points) to 62 s (44 atoms, 4 k-points, cell with vacuum) on 4 vCPUs (AMD EPYC), summing to 3.2 min.", "r²SCAN single point with band energies, 4 runs (bands at 20 k-points, cell with vacuum): from 68 s (66 atoms, 9 k-points) to 3.9 min (110 atoms, 9 k-points) on 16 vCPUs (AMD EPYC), summing to 7.7 min.", "r²SCAN single point with band energies, 2 runs (22 atoms, bands at 1 k-point): 8 s (3×3×3 k-mesh) and 10 s (36 k-points) on 4 vCPUs (AMD EPYC).", "HSE06 single point with band energies (22 atoms, 3×3×3 k-mesh, bands at 2 k-points): 98 s on 16 vCPUs (AMD EPYC).", "HSE06 single point, 4 runs (4 k-points, cell with vacuum): from 4.3 min (44 atoms) to 40 min (66 atoms) on 16 vCPUs (AMD EPYC), summing to 57 min.", "Together these used 32 vCPU-hours.", "These runs were for 4 cuts of its faces together."]}}